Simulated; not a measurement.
{"formula": "MgSe", "space_group": "F-43m", "property": "point defect", "of": {"defect": "Cu on Mg's site"}, "method": {"name": "r²SCAN+rVV10 supercell at one k-point, searched from several starting structures in PBEsol, corrected for its size, and set against HSE06's band edges", "program": "VASP 6.6.1, with our DFT code for the band edges and the permittivity, and pydefect 0.10.1 for the correction", "known_error": "Twenty-nine levels of Ti to Cu, nearly all in tetrahedral semiconductors, were 0.2 eV from measured ones on average, but both in gaps of over 3.5 eV were 0.8 too high; formation energies were 0.5 eV off for Schottky and Frenkel pairs, nearly all in halides, and a like calculation of neutral oxygen vacancies was 0.8 eV off."}, "notes": ["Charges from +3 to −3 were calculated, in a supercell of 54 atoms whose images lie 12.6 Å apart. There, at one mean-value k-point, away from Γ, VASP relaxed 23 defect structures with PBEsol, and then, with r²SCAN+rVV10, the best at each charge that the defect held. A relaxation stops, often at its first step in the second functional, once it is predicted to gain under 4 meV more in the first or 8 meV in the second, and that gain is counted. One that runs out of steps may have up to 50 meV left. The size correction (after Kumagai and Oba) uses a static permittivity of 6.6.", "Where Cu has a partly filled d or f shell, its levels are less sure, since r²SCAN misplaces such a shell.", "The remaining notes are on the crystal's structure and ground state.", "The gap in r²SCAN+rVV10 is typically 20 to 30% too narrow, by our tests."], "caution": "Some of these results are doubtful; see the notes after them.", "values": {"host_band_gap_eV": 3.67, "stable_charges": [1, 0, -1], "transition_levels": [{"charges": "+1/0", "above_valence_band_eV": 0.48, "below_conduction_band_eV": 3.18}, {"charges": "0/-1", "above_valence_band_eV": 1.65, "below_conduction_band_eV": 2.02}], "formation_energy_with_fermi_level_at_valence_band_top_eV": {"+3": 1.47, "+1": 0.48, "0": 0.96, "-1": 2.6}, "formation_energy_with_fermi_level_in_mid_gap_eV": 0.77, "growth_for_these_energies": {"favours_the_defect": "most", "chemical_potentials_from_elements_at_0_K_eV": {"Cu": -0.16, "Mg": -2.68}, "in_equilibrium_with": ["solid CuSe from our own calculations"]}, "unpaired_electrons": {"+1": 2, "0": 1, "-1": 0}, "capture_of_a_carrier": {"charge_before": 0, "captures": "electron", "zero_phonon_line_eV": 2.02, "relaxation_energy_eV": 0.3, "mean_phonon_energy_meV": 36, "huang_rhys_factor": 8.4, "classical_barrier_to_nonradiative_capture_eV": 2.48, "emission_peak_if_radiative_eV": 1.72, "emission_width_at_300_K_eV": 0.31}}, "structure": {"cell": {"a": 5.928}, "sites": [["Mg", "4a", 0, 0, 0], ["Se", "4c", 0.25, 0.25, 0.25]], "relaxed_in": "r²SCAN+rVV10", "starting_structure": "a calculated one from the Open Quantum Materials Database"}, "ground_state": {"method": "r²SCAN+rVV10", "program": "our DFT code", "energy_above_hull_meV_per_atom": 24, "magnetic_order": "none"}, "notes_on_the_results": {"notes": ["Aligned by the mean electrostatic potential, HSE06's valence-band top lies 0.34 eV below r²SCAN+rVV10's, and its conduction-band bottom 0.03 eV above r²SCAN+rVV10's, whose gap is 3.30 eV with the supercell's settings. Unless it is said below, a deep level stays put while those edges move, so its depth changes by that edge's shift.", "At a charge of −1, it has 4 Se at 2.46 to 2.48 Å, where Mg had 4 Se at 2.57 Å. At a charge of 0, with one unpaired electron and 54% of the atoms' spin on one Cu, it has 4 Se at 2.45 Å, where Mg had 4 Se at 2.57 Å. At a charge of +1, with two unpaired electrons and 36% of the atoms' spin on one Cu, it has 4 Se at 2.40 to 2.45 Å, where Mg had 4 Se at 2.57 Å.", "At a charge of 0 the defect can capture an electron from the conduction-band bottom, which frees 2.02 eV. The atoms then move, by 1.8 amu^½ Å in mass-weighted distance, and give 0.30 eV to phonons, so the emission peaks at 1.72 eV. Of that relaxation, 0.14 eV is the correction for the cell's size, mostly for the ions' polarisation beyond it. The motion and its forces are only those within the cell. By the forces that set off that motion, the phonons' mean energy is 36 meV, and so the Huang–Rhys factor is 8.4. That makes the band 0.24 eV wide at half its height in the cold, and 0.31 eV at 300 K. The two states' parabolas cross 2.5 eV up, which is the classical barrier to capture without light. Any error in HSE06's gap passes into these energies. Stiff modes rule the phonons' mean energy, so the Huang–Rhys factor is a lower bound. This isn't the light of a transition within Cu's own d or f shells, which wasn't calculated. In our tests in GaN, this method's emission peaks were 0.15 to 0.9 eV too low.", "These numbers aren't settled, and are only for information. With the Fermi level at the valence-band top, the formation energy came out at 0.77 eV at a charge of +2.", "With the Fermi level less than 1.06 eV below the conduction-band bottom its energy is below zero, so it would form until it had pushed the Fermi level back.", "The size correction reaches 2.2 eV, so the energy at a charge of +3 is less sure. Each charge's spin was chosen at a k-point that splits degenerate levels, and in PBEsol unless another came close there, so a higher one may be the true one. Only the nearest neighbours are listed, so longer bonds may be left out. HSE06 often makes so wide a gap too narrow, by a few tenths of an eV or, in the widest, by over 2 eV, so levels may lie further from one edge or both than is given, and one just inside the true gap may be missed. The edges' error also passes into the formation energies of charged states, and of those with a shallow or localised carrier.", "The remaining notes are on the crystal's structure and ground state.", "The crystal lies 24 meV per atom above another structure of this formula, a measured one (COD 9008673) in space group Fm-3m."]}, "run_times": {"this_property": ["Our DFT code, r²SCAN single point, 2 runs (2 atoms): 3 s (9×9×9 k-mesh) and 4 s (6×6×6 k-mesh) on 4 vCPUs (AMD EPYC).", "Our DFT code, r²SCAN single point with band energies, 2 runs (2 atoms, 6×6×6 k-mesh): 3 s (bands at 45 k-points) and 5 s (bands at 2 k-points) on 4 vCPUs (AMD EPYC).", "Our DFT code, HSE06 single point with band energies (2 atoms, 5×5×5 k-mesh, bands at 2 k-points): 7 s on 16 vCPUs (AMD EPYC).", "Our DFT code, r²SCAN single point with band energies (2 atoms, 7×7×7 k-mesh, bands at 4 k-points): 3 s on 4 vCPUs (Intel Xeon 6975P-C).", "Our DFT code, r²SCAN DFPT Γ-point phonons, permittivity and Born charges with their ground state (2 atoms, 6×6×6 k-mesh, further k-points of its own for the field's response): 8 s on 4 vCPUs (Intel Xeon Platinum 8488C).", "pydefect, finite-size charge corrections, 28 runs: 2 to 3 s each on 4 vCPUs, summing to 62 s.", "Its runs, timed or not, include those on the perfect crystal, and any on an element, but not those behind its hull of competing phases."]}}